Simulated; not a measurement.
{"formula": "CuN3", "space_group": "I4_1/amd", "property": "surface energy and band edges", "of": {"face": "(1 0 0)", "termination": "half a plane of CuN3, with N at 1.46 Å beneath it as cut"}, "method": {"name": "r²SCAN+rVV10 on a slab", "program": "dft"}, "notes": ["The cut leaves half of one plane on each side, and a face that ends in a whole plane can have very different values.", "The cut breaks 17.4 Cu–N (2.49 Å) bonds per nm², for the two new faces together.", "The slab is bare and stoichiometric. A learned potential (PET-OMat) chose its cut and starting positions, from which r²SCAN+rVV10 relaxed it.", "The remaining notes are on the crystal's structure and ground state.", "r²SCAN makes azides too stable beside N₂. So an azide can seem stable though the real one would release energy by giving off N₂."], "caution": "Some of these results are doubtful; see the notes after them.", "values": {"surface_energy_J_per_m2": null, "ionisation_energy_eV": null, "electron_affinity_eV": null}, "structure": {"origin_choice": 2, "cell": {"a": 7.915, "c": 5.811}, "sites": [["Cu", "8c", 0, 0, 0], ["N", "8d", 0, 0, 0.5], ["N", "16h", 0, 0.0653, 0.6824]], "relaxed_in": "r²SCAN+rVV10", "starting_structure": "a calculated one from the Materials Project", "slab": {"atoms": 48, "thickness_A": 11.9, "surface_cell": {"a": 5.81, "b": 7.91, "gamma": 90.0}}}, "ground_state": {"method": "r²SCAN+rVV10", "program": "dft", "energy_above_hull_meV_per_atom": 598, "magnetic_order": "none"}, "notes_on_the_results": {"notes": ["More than 3.5 Å below the face, neighbouring atoms move 0.8 Å against each other as the slab relaxes, so it may no longer be a piece of this crystal. The relaxed slab lies lower in energy than the crystal. So its figures are unreliable, and none is given as a value.", "The remaining notes are on the crystal's structure and ground state.", "The crystal's relaxation began in space group I4_1/a with 16 atoms in the primitive cell, and ended within 0.03 Å of the higher symmetry of space group I4_1/amd.", "The crystal's strongest bonds, judged by their lengths, formed chains before its relaxation, and now form a three-dimensional network.", "At its size, the gap in r²SCAN+rVV10 is typically 20 to 40% too narrow, by our tests, and can be under half the real one."], "on_the_method": {"known_error": "None applies, since it gives no value."}}, "run_times": {"this_property": ["The learned potential PET-OMat, first guess at the structure, which DFT may not use (16 atoms): 9 s on 4 vCPUs (AMD EPYC).", "The learned potential PET-OMat, screening and relaxations of candidate slabs, 3 runs (at most 128 atoms): from 2.6 min (1 face) to 11 min (12 faces) on 16 vCPUs (AMD EPYC), summing to 17 min.", "r²SCAN+rVV10 relaxation in a fixed cell, 7 runs (9 k-points, cell with vacuum): from 14 s (32 atoms, 8 steps) to 2.3 min (80 atoms, 15 steps) on 16 vCPUs, summing to 6.0 min.", "r²SCAN+rVV10 single point, 7 runs (cell with vacuum): from 12 s (48 atoms, 12 k-points) to 36 s (80 atoms, 8 k-points) on 16 vCPUs (AMD EPYC), summing to 2.7 min.", "r²SCAN+rVV10 single point, 6 runs: from 8 s (16 atoms, 80 k-points) to 22 s (48 atoms, 6 k-points, cell with vacuum) on 4 vCPUs (AMD EPYC), summing to 87 s.", "r²SCAN+rVV10 single point with band energies, 2 runs (cell with vacuum): 30 s (48 atoms, 16 k-points, bands at 26 k-points) and 56 s (80 atoms, 12 k-points, bands at 22 k-points) on 16 vCPUs (AMD EPYC).", "r²SCAN+rVV10 single point with band energies, 2 runs (16 atoms, bands at 1 k-point): 6 s (45 k-points) and 8 s (5×5×5 k-mesh) on 4 vCPUs (AMD EPYC).", "HSE06 single point with band energies (16 atoms, 5×5×5 k-mesh, bands at 1 k-point): 21 s on 16 vCPUs (AMD EPYC).", "HSE06 single point, 2 runs (cell with vacuum): 2.8 min (32 atoms, 9 k-points) and 6.6 min (48 atoms, 6 k-points) on 16 vCPUs (AMD EPYC).", "Together these used 10 vCPU-hours.", "These runs were for 5 cuts of its faces together."]}}